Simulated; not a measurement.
{"formula": "Ni2CrSe4", "space_group": "Imma", "property": "plasma frequency and Fermi velocity", "method": {"name": "r²SCAN", "program": "The DFT code and BoltzTraP2 26.3.1", "known_error": "In our tests on 28 metals, its plasma frequencies missed the measured ones by 13% in the median and were mostly too high, most of all in the magnets Fe and FeSn, at 1.7 and 2.6 times the measured."}, "notes": ["BoltzTraP2 interpolated the bands from 343 irreducible k-points. The sums over the Fermi surface are at 300 K, without spin–orbit coupling. The plasma frequency is Drude's, unscreened. All electrons are taken to have one mean free path λ, which isn't calculated. Correlations that make electrons heavier are left out.", "These are the figures of the magnetic order that is given, and can change much with that order.", "The remaining notes are on the crystal's structure and ground state.", "Without a U, r²SCAN can turn an insulating sulfide or selenide with moments into a metal, as r²SCAN did GaV₄S₈ in our tests, though most such metals had no gap in HSE06 either.", "r²SCAN can give a metal moments that are too large, or that the real one lacks, and can choose the wrong order."], "values": {"plasma_frequency_eV": 2.5, "rms_fermi_velocity_1e5_m_per_s": 3.36, "resistivity_times_mean_free_path_1e-16_ohm_m2": 29.0, "lowest_plasma_frequency_eV": 2.26, "highest_plasma_frequency_eV": 2.72, "resistivity_times_mean_free_path_along_best_axis_1e-16_ohm_m2": 23.5, "resistivity_times_mean_free_path_along_worst_axis_1e-16_ohm_m2": 35.3, "spin_polarisation_of_current_percent": 32}, "structure": {"cell": {"a": 7.116, "b": 7.243, "c": 10.166}, "sites": [["Ni", "4a", 0, 0, 0], ["Ni", "4e", 0, 0.25, 0.6256], ["Cr", "4c", 0.25, 0.25, 0.25], ["Se", "8h", 0, 0.0098, 0.2405], ["Se", "8i", 0.2347, 0.25, 0.0041]], "relaxed_in": "r²SCAN", "starting_structure": "a calculated one from the Alexandria database"}, "ground_state": {"method": "r²SCAN", "program": "dft", "energy_above_hull_meV_per_atom": 23, "magnetic_order": "ferrimagnetic"}, "notes_on_the_results": {"notes": ["The plasma frequency is 2.72 eV along a, 2.50 along b and 2.26 along c, with a root mean square of 2.50.", "The resistivity times λ is 23.5 × 10⁻¹⁶ Ω m² along a, 30.8 along b and 35.3 along c, with a harmonic mean of 29.0.", "The mean plasma frequency is 2.03 eV for the majority spin and 1.46 eV for the minority spin, which add in squares. In these sums the two spins have 0.31 and 0.09 states per eV and atom, with root-mean-square velocities of 3.09 and 4.19 × 10⁵ m/s. With one relaxation time, the current's spin polarisation is 32%, in favour of the majority spin."]}, "run_times": {"this_property": ["r²SCAN single point with band energies, 5 runs (14 atoms, 384 k-points, spin-polarised): from 34 s (bands at 58 k-points) to 90 s (bands at 343 k-points) on 16 vCPUs (AMD EPYC), summing to 5.3 min.", "BoltzTraP2, band interpolation and Boltzmann transport, 3 runs (14 atoms): from 5 s (14 bands, 58 irreducible k-points) to 5 s (13 bands, 343 irreducible k-points) on 4 vCPUs (Intel Xeon), summing to 15 s.", "Together these used 85 vCPU-minutes."]}}